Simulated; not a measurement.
{"material": "amorphous Zn₅₈Sn₃₁Mg₁₁ oxide", "nominal_atomic_percent": {"Mg": 4.76, "O": 56.71, "Sn": 13.42, "Zn": 25.11}, "how_its_cells_were_made": "The learned potential PET-MAD-S 1.6 cooled 6 melts of about 100 atoms (starting temperature 3100 to 4100 K) at 69 to 90 K/ps, with its pressure corrected to DFT's, to 45% of their starting temperature, and then to 300 K in a few ps. VASP, in r²SCAN+rVV10 without spin, then relaxed each glass's atoms and volume at 0 K. Springs kept the hot anions from pairing. So fast a quench leaves more disorder than a real glass has, and the composition may really crystallise or unmix.", "cell": "Number 5 of 6. One cell's values scatter about the glass's.", "atoms_in_the_cell": {"Mg": 5, "O": 58, "Sn": 14, "Zn": 25}, "structure": {"method": "A learned potential's quench, last relaxed in r²SCAN+rVV10 by our DFT code.", "cubic_cell_side_angstrom": 10.718, "positions_angstrom": {"Mg": [[5.66, 5.84, 2.0], [4.92, 2.91, 3.02], [7.64, 3.44, 2.91], [0.61, 9.36, 7.1], [7.46, 0.98, 3.91]], "O": [[10.29, 7.81, 9.24], [6.97, 4.17, 9.31], [10.51, 2.49, 9.14], [6.51, 2.09, 1.8], [3.99, 1.3, 2.41], [4.74, 2.06, 9.98], [2.55, 1.23, 8.41], [1.11, 4.81, 2.88], [0.93, 8.23, 1.04], [10.19, 0.26, 0.2], [6.46, 2.68, 4.36], [5.31, 8.87, 5.58], [3.23, 1.07, 5.07], [4.7, 6.46, 6.91], [4.69, 4.16, 1.38], [9.02, 2.67, 6.86], [8.14, 8.25, 3.61], [7.92, 9.24, 10.69], [10.13, 3.6, 1.01], [1.08, 1.59, 2.72], [10.16, 10.67, 8.08], [5.62, 1.33, 7.41], [3.37, 6.46, 2.06], [7.19, 4.61, 1.38], [10.16, 5.21, 6.44], [4.08, 8.88, 3.32], [6.2, 7.75, 1.72], [2.29, 3.26, 10.66], [2.18, 0.41, 0.21], [4.43, 9.43, 7.95], [2.25, 7.21, 8.01], [5.28, 10.24, 10.57], [6.19, 10.37, 3.23], [3.31, 8.51, 0.04], [9.21, 6.57, 1.5], [7.77, 1.89, 10.2], [6.59, 4.55, 6.54], [1.56, 9.75, 3.05], [7.64, 0.02, 5.6], [9.0, 4.46, 3.94], [1.61, 4.11, 8.16], [7.66, 6.78, 7.81], [10.66, 7.26, 3.76], [3.9, 3.55, 6.89], [1.65, 9.61, 8.93], [2.55, 6.46, 5.46], [7.37, 9.83, 8.26], [9.61, 5.05, 9.31], [4.18, 4.88, 9.24], [0.88, 2.66, 5.15], [2.13, 9.4, 5.89], [10.44, 10.53, 5.28], [9.02, 1.94, 2.92], [10.19, 7.91, 6.46], [6.04, 6.32, 3.91], [5.93, 6.89, 9.81], [1.47, 5.86, 10.65], [3.98, 4.14, 4.24]], "Sn": [[5.96, 5.58, 8.28], [0.77, 0.78, 9.39], [6.08, 8.35, 3.69], [3.44, 3.02, 8.79], [6.1, 10.28, 6.81], [2.69, 8.35, 2.06], [3.55, 10.43, 9.5], [9.6, 6.53, 7.84], [0.57, 4.12, 10.04], [1.53, 7.74, 9.83], [3.51, 8.13, 6.55], [6.13, 3.23, 0.18], [1.46, 0.4, 4.54], [10.65, 3.23, 3.21]], "Zn": [[8.46, 2.97, 8.69], [7.21, 8.14, 9.15], [9.13, 1.81, 0.9], [4.3, 0.03, 3.89], [8.37, 4.21, 5.79], [8.89, 6.35, 3.48], [2.58, 1.97, 1.37], [5.78, 2.74, 6.19], [5.21, 5.33, 5.29], [5.23, 8.25, 0.18], [9.41, 9.58, 9.55], [2.87, 2.98, 5.35], [0.68, 10.47, 1.55], [0.38, 6.43, 1.94], [0.21, 3.39, 6.9], [0.62, 6.58, 5.4], [8.67, 5.16, 0.32], [8.16, 8.16, 1.49], [6.97, 0.22, 9.81], [3.27, 5.09, 0.44], [2.88, 5.43, 7.34], [2.75, 5.5, 3.68], [5.51, 0.44, 1.53], [9.14, 0.73, 6.57], [9.72, 8.8, 4.65]]}}, "density": {"method": "The volume that VASP's r²SCAN+rVV10 gave after the learned potential's quench.", "known_error": "It was 4% from the measured density (root mean square) in 45 oxide glasses and dense films.", "g_per_cm3": 5.86}, "thermal_conductivity": {"method": "Calculated by the harmonic theory of Allen and Feldman, in r²SCAN+rVV10 without spin, by our plane-wave PAW DFT code. That relaxed the cell's atoms again at its volume, to 0.003 eV/Å, and found its force constants by perturbation theory, at 500 eV and Γ. They were interpolated to 4×4×4 wavevectors, with the long-ranged forces of the Born charges. A mode's diffusivity sums its couplings to the others by the heat flux, and we gave that sum's delta function a Gaussian's standard deviation of 1 meV, which is four spacings of the lower half of the modes. The modes have Bose–Einstein statistics, and the structure is frozen at every temperature. Anharmonicity, the long free paths of sound waves, any electrons' heat and a film's interfaces are left out.", "known_error": "It usually reads low, and it failed its check on films. For about 55 bulk oxide glasses at room temperature, it gave a median 0.8 of the measured value, and 0.65 to 1.1 for eight in ten. About a quarter of those were measured as diffusivities, which we multiplied by our own heat capacities. For 19 oxide and nitride films the median was 0.8 too, but that range was 0.5 to 1.6, and it predicted the changes between one laboratory's films no better than assuming none. In–Zn and In–Ga–Zn oxides read 0.45 to 0.75, and no oxide of Hf or Zr could be checked. Other temperatures are nearly unchecked, and the cold values can be much lower still, as Si₃N₄'s was at 100 K.", "at_300_k_w_per_m_k": 0.799, "along_x_y_and_z_at_300_k_w_per_m_k": [0.807, 0.81, 0.78], "by_temperature_w_per_m_k": {"100 K": 0.438, "150 K": 0.581, "200 K": 0.681, "250 K": 0.75, "300 K": 0.799, "400 K": 0.858, "500 K": 0.89, "600 K": 0.908}}, "dielectric_response": {"method": "Perturbation theory in r²SCAN+rVV10 by our DFT code, on a shifted 2×2×2 mesh, with the ions' part from the harmonic modes at Γ. One soft mode can dominate that part in a cell.", "known_error": "These weren't themselves checked against measurements. In 356 oxide cells both constants were a median 2% above those of a method in VASP, whose static constant erred by about 25% against measured oxides. That one was 1.6 to 1.8 times too high for five of nine films with much La or Zr, and only 0.4 to 0.6 of the four highest measured constants, those of Nb₂O₅, SrTa₂O₆, LaLuO₃ and a bismuth borate.", "electronic_dielectric_constant": 4.19, "static_dielectric_constant": 15.8, "mean_born_charges_e": {"Mg": 2.06, "O": -2.05, "Sn": 3.98, "Zn": 2.13}}, "run_times": ["r²SCAN+rVV10 relaxation, perturbation theory with a field and Allen–Feldman sums in our DFT code (102 atoms): 629 s on 16 vCPUs (AMD EPYC)."]}